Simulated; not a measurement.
{"formula": "Pr2Cu2O2TeSe", "space_group": "P4mm", "property": "refractive index and optical absorption", "method": {"name": "r²SCAN by independent particles, moved to HSE06's gap, without excitons, local fields, phonons or spin–orbit coupling", "program": "our DFT code", "known_error": "We have no test with 4f electrons held in the core, and in our tests on 54 other crystals with direct gaps over 1.2 eV, it missed the refractive index measured below the gap by 3% on average."}, "notes": ["If p, d or f levels of Te form a band edge, spin–orbit coupling mixes them, which can brighten a weak or forbidden transition, though not one that parity forbids, and can shrink the spread between polarisations. The 4f electrons of Pr are held in the core, so every transition from or to them is missing, and the real crystal can absorb light below these onsets.", "The onsets share the error of HSE06's gap. In our tests on 80 compounds of Cu or Ag, HSE06 missed the measured gap by 0.35 eV on average, and was usually too narrow.", "The remaining notes are on the crystal's structure and ground state.", "Pr is calculated as trivalent, with its 4f electrons held in the core, so their moment and levels are left out. Its PAW file is pslibrary's, regenerated with an added f projector that was set by agreement with VASP.", "Pr's filled 4f level can really lie above the anions' bands, and narrow the gap greatly.", "r²SCAN puts Cu's and Ag's filled d levels too high, so such a compound's gap is typically 0.6 to 1.1 eV too narrow, and can close.", "With spin–orbit coupling a gap in r²SCAN is usually too narrow, so it needn't be nearer the real one than the gap without.", "The ground state's values with spin–orbit coupling are our DFT code's without it, plus the changes that VASP finds in r²SCAN, since our DFT code can't add it with our PAW files that hold 4f electrons in the core."], "caution": "Some of these results are doubtful; see the notes after them.", "structure": {"cell": {"a": 4.086, "c": 9.114}, "sites": [["Pr", "1a", 0, 0, 0], ["Pr", "1b", 0.5, 0.5, 0.263], ["Cu", "2c", 0.5, 0, 0.6596], ["O", "2c", 0.5, 0, 0.1323], ["Te", "1a", 0, 0, 0.473], ["Se", "1b", 0.5, 0.5, 0.8184]], "relaxed_in": "r²SCAN", "starting_structure": "a calculated one from the Open Quantum Materials Database"}, "values": {"refractive_index_at_long_wavelengths": 2.69, "electronic_permittivity": 7.23, "refractive_index_at_589_nm": 2.93, "refractive_index_at_589_nm_by_polarisation": {"across c": 2.98, "along c": 2.82}, "birefringence_at_long_wavelengths": 0.097, "birefringence_at_589_nm": 0.158, "abbe_number": null, "onset_of_direct_absorption_at_1_per_μm_eV": 2.57, "onset_above_band_gap_eV": 0.39, "onset_of_direct_absorption_at_10_per_μm_eV": 3.27, "direct_absorption_at_589_nm_per_μm": 0, "efficiency_of_an_ideal_solar_cell_0.5_μm_thick_by_direct_absorption_percent": 12.5}, "ground_state": {"method": "r²SCAN", "program": "our DFT code", "energy_above_hull_meV_per_atom": 29, "magnetic_order_without_4f_moments": "none"}, "notes_on_the_results": {"notes": ["Every transition is moved up by 0.52 eV, which makes the least direct gap 2.18 eV, as in HSE06. That is also its band gap.", "The transition across r²SCAN's least direct gap, at Γ, is weak: its Kane energy 2|p|²/m is 0.84 eV, as a mean over polarisations (1.3 across c and 0.00 along c). That is summed over the 2 transitions within about 0.03 eV of the lowest. The first transition at that point whose mean Kane energy is 1 eV or more lies 0.86 eV higher.", "Direct absorption that is under 1 per μm, but can still matter in a thick piece, begins at the least direct gap of 2.18 eV.", "Some polarisation reaches 1 per μm at 2.34 eV, and at 2.86 eV all of them do, a spread of 0.52 eV. By axis, it is first reached at 2.34 eV across c and 2.86 eV along c.", "Up to 9 eV, the mean ε₂, smoothed by 0.1 eV, has peaks of 9.4 at 4.2 eV, 9.1 at 4.7 eV, 9.8 at 6.5 eV and 9.9 at 7.0 eV.", "The mean index rises by 0.2222 from 656 to 486 nm, for an Abbe number of 8.7, which doesn't count, since the crystal absorbs at or near those wavelengths.", "Sunlight (AM1.5G) offers 10.9 mA/cm² above the band gap of 2.18 eV, of which a film 500 nm thick on a mirror, with no reflection at its front, absorbs 7.3. With only the radiative loss of a perfect absorber with that gap, a film's efficiency would be 12.5%.", "Spin–orbit coupling, which is left out, narrows the least direct gap by an estimated 0.14 eV, and may move the onsets by as much. The absorption at 589 nm could then be much stronger.", "The remaining notes are on the crystal's structure and ground state.", "The ground state's band edges weren't searched for again with spin–orbit coupling, so its gap with that may be too wide."]}, "run_times": {"this_property": ["Our DFT code, HSE06 single point with band energies (8 atoms, 64 k-points, bands at 2 k-points): 34 s on 16 vCPUs (Intel Xeon).", "Our DFT code, r²SCAN single point with independent-particle optics (8 atoms, 100 k-points, 50-point k-mesh for the optics, 93 bands, k·p interpolation between the k-points): 80 s on 4 vCPUs (Intel Xeon).", "Our DFT code, r²SCAN single point with independent-particle optics (8 atoms, 100 k-points, 1 k-point for the optics, 24 empty bands): 30 s on 4 vCPUs (Intel Xeon).", "Together these used 16 vCPU-minutes."]}}